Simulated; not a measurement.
{"formula": "Ag2AlBO4", "space_group": "I-4", "property": "lattice thermal conductivity", "of": {"temperature_K": 600}, "method": {"name": "the phonons' Boltzmann equation with three-phonon, four-phonon and isotope scattering, and wave-like tunnelling between branches, on forces from r²SCAN", "program": "The DFT code, phono3py 4.13 and FourPhonon 1.3, with our own scripts for the force constants", "known_error": "In our test of r²SCAN near 300 K on 7 crystals with such strongly damped phonons, it was typically a factor of 1.4 from the measured value, and mostly too low."}, "notes": ["The crystal is taken as perfectly ordered, and any mixing of its elements on one kind of site, as in a solid solution, would usually lower the conductivity, and greatly if their masses differ widely.", "The conductivity is a mean over directions, for the perfect lattice as it is at 0 K, whether or not that survives to this temperature.", "The force constants were fitted to the forces in 178 randomly displaced supercells, with Born charges found by perturbation theory with r²SCAN.", "The strongest bonds set the cubic forces' share, which says little of a loosely held atom.", "The carriers' medians are weighted by the heat that each mode carries, and that of the free path needn't be the product of the other two. These medians follow whichever modes still carry the heat, so more scattering can raise them.", "Branches are counted from the lowest at each wavevector.", "The phonons' mesh has 1,134 wavevectors, and a listed mode's share of the heat is that of all its equivalent wavevectors together. The modes nearest Γ also stand for the longer waves that the mesh misses, so their shares, and those of the lowest frequencies, depend on the mesh. The four-phonon rates are sampled at random, so the lifetime and share of a mode that is scattered mostly that way can be far off.", "Tunnelling between branches is in the conductivity, and is left out of the shares of the heat and of the medians.", "The grains' walls are taken to scatter every phonon. The values by axis within one grain have the bulk crystal's tunnelling.", "An element's sites are numbered in the order in which the structure lists them.", "Wavevectors q are in the reciprocal axes of the conventional cell.", "The remaining notes are on the crystal's structure and ground state.", "r²SCAN puts Cu's and Ag's filled d levels too high, so such a compound's gap is typically 0.8 to 1.5 eV too narrow, and can close."], "caution": "Some of these results are doubtful; see the notes after them.", "structure": {"cell": {"a": 4.837, "c": 7.427}, "sites": [["Ag", "2a", 0, 0, 0], ["Ag", "2c", 0, 0.5, 0.25], ["Al", "2b", 0, 0, 0.5], ["B", "2d", 0, 0.5, 0.75], ["O", "8g", 0.1141, 0.2762, 0.6354]], "relaxed_in": "r²SCAN", "starting_structure": "a calculated one from the Alexandria database"}, "values": {"conductivity_W_per_m_K": 1.6, "conductivity_by_axis_W_per_m_K": {"a": 1.7, "b": 1.7, "c": 1.6}, "isotopically_pure_conductivity_W_per_m_K": 1.7, "conductivity_in_100_nm_grains_W_per_m_K": 1.6, "conductivity_by_axis_within_one_100_nm_grain_W_per_m_K": {"a": 1.6, "b": 1.6, "c": 1.5}, "frequency_below_which_heat_is_carried_in_100_nm_grains_cm-1": {"50%": 164, "90%": 450}, "percent_of_heat_by_the_lowest_three_branches_in_100_nm_grains": 43, "lattice_thermal_diffusivity_mm2_per_s": 0.49, "isochoric_heat_capacity_MJ_per_m3_K": 3.39, "heat_carriers": {"median_free_path_nm": 0.92, "median_speed_km_per_s": 2.3, "median_lifetime_ps": 0.45, "percent_of_heat_capacity_that_carries_half_the_heat": 5.7}, "frequency_below_which_heat_is_carried_cm-1": {"50%": 125, "90%": 443}, "percent_of_heat_by_frequency_cm-1": {"0 to 100": 50, "100 to 200": 12, "200 to 300": 17, "300 to 400": 7, "400 to 500": 6, "500 to 600": 2, "over 600": 5}, "percent_of_heat_by_branch": {"1": 17, "2": 16, "3": 13, "4": 1, "5": 2, "6": 1, "7 to 24": 50}, "modes_that_carry_the_most_heat": [{"branch": 3, "at": "q = (1/9, 0, 0)", "equivalent_wavevectors": 4, "frequency_cm-1": 47, "speed_km_per_s": 5.6, "lifetime_ps": 3.4, "percent_of_heat": 3.5}, {"branch": 3, "at": "q = (0, 0, 1/7)", "equivalent_wavevectors": 2, "frequency_cm-1": 34, "speed_km_per_s": 4.9, "lifetime_ps": 8.1, "percent_of_heat": 2.4}, {"branch": 3, "at": "q = (1/9, 0, 1/7)", "equivalent_wavevectors": 8, "frequency_cm-1": 56, "speed_km_per_s": 4.6, "lifetime_ps": 2.1, "percent_of_heat": 2.4}, {"branch": 1, "at": "q = (1/9, 0, 1/7)", "equivalent_wavevectors": 8, "frequency_cm-1": 23, "speed_km_per_s": 2.1, "lifetime_ps": 9.5, "percent_of_heat": 2.2}, {"branch": 2, "at": "q = (1/9, 0, 0)", "equivalent_wavevectors": 4, "frequency_cm-1": 23, "speed_km_per_s": 2.8, "lifetime_ps": 7.1, "percent_of_heat": 1.9}, {"branch": 2, "at": "q = (1/9, 1/9, 1/7)", "equivalent_wavevectors": 8, "frequency_cm-1": 38, "speed_km_per_s": 2.8, "lifetime_ps": 4.4, "percent_of_heat": 1.6}, {"branch": 3, "at": "q = (1/9, 1/9, 0)", "equivalent_wavevectors": 4, "frequency_cm-1": 60, "speed_km_per_s": 4.6, "lifetime_ps": 2.8, "percent_of_heat": 1.6}, {"branch": 1, "at": "q = (1/9, 0, 0)", "equivalent_wavevectors": 4, "frequency_cm-1": 15, "speed_km_per_s": 2.2, "lifetime_ps": 7.9, "percent_of_heat": 1.3}], "heat_capacity_weighted_anharmonic_linewidth_percent_of_frequency": 7.6, "cubic_forces_at_classical_thermal_displacements_percent_of_harmonic": 21, "four_phonon_percent_of_heat_carrying_phonons_scattering": 34, "tunnelling_percent_of_conductivity": 38}, "ground_state": {"method": "r²SCAN", "program": "dft", "energy_above_hull_meV_per_atom": 71, "magnetic_order": "none"}, "notes_on_the_results": {"notes": ["The conductivity would be 58% higher without four-phonon scattering, and unchanged in the relaxation-time approximation.", "Our own correction for the longest sound waves, which phono3py's mesh samples poorly, gives 5% of the conductivity.", "Tunnelling isn't calculated again for the mean values without four-phonon scattering, with one isotope of each element and in grains, but is held at 0.63 W/(m K).", "By the fitted force constants, the lowest optical mode at Γ is 80 cm⁻¹, moving the atoms mostly perpendicular to c, with 90% of its kinetic energy on Ag (47% on Ag2 and 44% on Ag1); and the lowest mode of the waves that double the cell, at q = (1/2, 0, 1/2), is 54 cm⁻¹, with 73% of its kinetic energy on Ag (43% on Ag1 and 30% on Ag2) and 20% on O.", "At 600 K its phonons are strongly damped. Heat then also shifts their frequencies, which is left out, and can change the value by a third or more.", "A separate calculation of its harmonic spectrum, by frozen waves, found no imaginary mode at its own wavevectors."]}, "run_times": {"this_property": ["Drawing of randomly displaced supercells: 2 s on 4 vCPUs (AMD EPYC).", "r²SCAN single point, 178 runs: from 8 s (24 atoms, 24 k-points) to 36 s (40 atoms, 16 k-points) on 4 vCPUs (AMD EPYC), summing to 55 min.", "r²SCAN single point, 4 runs: from 11 s (24 atoms, 75 k-points) to 19 s (40 atoms, 45 k-points) on 16 vCPUs (AMD EPYC), summing to 59 s.", "r²SCAN DFPT permittivity and Born charges with their ground state (8 atoms, 6×6×6 k-mesh, further k-points of its own for the field's response): 22 s on 16 vCPUs (Intel Xeon).", "phono3py and FourPhonon, phonon Boltzmann transport with three-phonon scattering and randomly sampled four-phonon processes, after a fit of force constants to given forces (8 atoms, 1,134 three-phonon q-points): 2.5 min on 16 vCPUs (AMD EPYC).", "Together these used 4.7 vCPU-hours."]}}